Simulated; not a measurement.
{"material": "amorphous SiO₂/largely crystalline HfO₂ with an oxide layer of 75% Rb and 25% Y", "family": "dipole layers between amorphous silica and largely crystalline hafnia", "design": {"dopant": "Rb", "codopant": "Y", "share": 25}, "added_cations_1e14_per_cm2": {"Rb": 5.44, "Y": 1.81}, "method": "Learned potentials made this structure. NEP89 quenched the two films, and PET-MAD relaxed them, and then, with every mass set to 25 u, melted the middle of the stack at 5000 K, held it at 3200 K for 4.5 ps, cooled it to 1400 K in 9 ps and then to 100 K, and relaxed it. r²SCAN at 500 eV (PAW, Γ point, dipole correction) then relaxed it for up to 12 steps, towards 0.12 eV/Å. Atoms tagged 0 stayed where the potentials put them, and those tagged 2 moved as one body. The undoped stacks' and crystalline oxides' values were calculated beforehand in the DFT code, with the same PAW files. A threshold shift is the vacuum step of a blank, which is the same stack with a layer of HfO₂, less this stack's.", "check_against_measurements": "This method missed its check: for six elements, differences between mean shifts were 0.32 V off, where 0.25 was allowed and predicting no change gives 0.44. That supports a large change's direction, and not its size. The other quantities are unchecked. No measured shift was compared for Rb. Measured with Y alone, in other stacks: −0.14 V for 0.1 nm of its oxide, and −0.22 V for 0.7 nm (Zheng et al., IEEE Transactions on Electron Devices, 2022).", "limits": "There is no silicon channel, gate metal or fixed charge, and the layer was put at the interface by hand. The potentials have no explicit long-range electrostatics. PET-MAD's energies favour large dipoles more than r²SCAN's do, so it probably exaggerates differences between layers. The slab's free faces can set its gap. The melt's height is fixed by an assumed volume for each oxide, which the added thickness mostly repeats.", "note": "This is one small glass. Its step scatters from glass to glass by 0.6 to 1.2 V, depending on the layer, so only the mean of many is a prediction. A state's shares are as the DFT code divides it among the atoms, and another division would give other shares.", "zero_of_the_shifts": "The blank only adds HfO₂ to HfO₂, which should shift nothing, yet its vacuum step lies 0.26 ± 0.05 V from that of the stack with no layer, for an unknown cause. So the zero of these shifts is unsure by about that much, and those from the blank were mostly more negative than the measured ones.", "threshold_shift_of_all_cells_V": {"mean": -1.668, "standard_error": 0.107, "cells": 122, "mean_from_the_stack_with_no_layer": -1.406}, "r2SCAN": {"vacuum_step_hafnia_less_silica_eV": 0.467, "slab_gap_eV": 3.353, "highest_filled_state_shares": {"O": 0.94, "Si": 0.0, "Hf": 0.05, "Rb": 0.0, "Y": 0.0}, "lowest_empty_state_shares": {"O": 0.63, "Si": 0.33, "Hf": 0.0, "Rb": 0.02, "Y": 0.01}, "threshold_shift_V": -2.026, "largest_force_left_eV_per_angstrom": 0.079, "dopants": {"Rb": {"effective_coordination_number": 5.61, "oxygen_bond_angstrom": 2.924, "share_of_its_oxygens_on_Si": 0.48, "share_of_its_oxygens_on_Hf": 0.55}, "Y": {"effective_coordination_number": 4.44, "oxygen_bond_angstrom": 2.183, "share_of_its_oxygens_on_Si": 0.5, "share_of_its_oxygens_on_Hf": 0.38}}, "Si_O_Si_bridges": 45, "oxygens_on_one_Si": 6, "O_O_bonds": 0}, "structure_from_the_learned_potentials": {"cell_angstrom": [10.5, 10.5, 29.0], "elements": "O O Si O O O O Si Si O O Si O O O Si O O Si Si Si O O Si O O O Si O O Si Si O O O O O Si Si O O O Si Si O O Si O O Si O O O O O O O O O Si O Si Si O O O O Si Si O O Si O Hf O Hf O Hf Hf O O Hf Hf O O O O Hf O O O O O O O Hf O Hf O Hf O Hf O O Hf O O Hf O O O Hf O Hf O O O O O Hf O O O Hf O O O O Hf Hf O Hf Hf Hf O O O Hf O O O O O Hf O Rb Rb Rb O O Rb O Rb Rb Y O Y O", "tags": "01110100010100111001001000001100110001001010111011101010000110101111011111221112112122221122211211111212211122222222111112111212122112122221122211111111111111", "positions_angstrom": [[2.293, 9.936, 7.034], [7.618, 0.72, 10.114], [5.387, 7.986, 11.802], [2.863, 5.405, 10.684], [10.026, 10.475, 7.239], [9.738, 8.012, 11.424], [7.614, 9.796, 5.93], [3.198, 8.731, 6.439], [0.568, 2.601, 8.507], [4.802, 0.504, 10.19], [9.346, 1.275, 5.142], [3.883, 1.533, 11.095], [1.461, 1.271, 8.514], [9.196, 4.045, 5.273], [6.136, 4.164, 12.804], [6.437, 6.45, 9.566], [7.012, 7.857, 12.21], [6.15, 9.936, 8.086], [1.002, 10.329, 7.933], [7.198, 4.437, 11.64], [3.392, 6.002, 7.316], [3.493, 7.612, 7.592], [8.313, 5.645, 12.004], [0.441, 7.893, 5.639], [5.853, 1.203, 6.124], [0.282, 7.858, 7.281], [1.754, 5.787, 7.382], [6.083, 5.442, 6.581], [7.917, 7.086, 9.84], [4.849, 9.367, 12.354], [0.398, 6.431, 8.091], [9.341, 2.633, 6.063], [6.389, 5.017, 10.354], [3.636, 2.883, 10.221], [2.081, 8.043, 5.367], [0.166, 2.857, 6.965], [4.703, 9.292, 5.958], [2.999, 4.21, 9.59], [6.062, 10.117, 6.469], [10.09, 9.16, 5.058], [1.893, 5.916, 13.185], [6.029, 2.026, 8.585], [2.74, 6.423, 11.974], [9.2, 10.286, 5.834], [0.792, 9.375, 9.392], [1.454, 3.79, 9.175], [0.883, 1.071, 12.384], [9.614, 5.577, 7.495], [9.961, 1.184, 11.492], [5.245, 2.955, 13.57], [9.671, 2.471, 9.34], [6.267, 6.156, 8.024], [3.856, 3.58, 14.158], [4.55, 5.86, 6.114], [2.403, 0.877, 11.56], [10.116, 6.56, 5.127], [7.469, 5.895, 5.808], [5.995, 3.833, 6.585], [8.076, 2.392, 7.042], [6.161, 0.588, 9.295], [4.246, 6.93, 12.436], [9.087, 5.544, 5.919], [8.788, 1.812, 10.538], [3.85, 4.76, 8.285], [0.744, 10.193, 13.201], [1.964, 7.893, 11.392], [5.387, 7.523, 10.209], [0.605, 8.137, 10.456], [6.465, 2.39, 7.067], [8.061, 3.078, 11.31], [0.464, 6.697, 9.652], [8.298, 7.211, 11.415], [6.51, 4.687, 20.25], [8.113, 0.843, 19.672], [4.739, 0.563, 21.933], [8.231, 1.824, 23.512], [2.633, 8.557, 15.152], [1.125, 6.133, 19.803], [2.837, 3.542, 18.557], [6.477, 2.976, 23.94], [2.932, 4.648, 20.34], [6.416, 8.518, 18.755], [9.977, 4.41, 22.409], [3.117, 2.734, 16.765], [4.738, 5.812, 21.927], [9.984, 0.534, 23.886], [1.228, 0.568, 21.928], [4.733, 7.072, 23.509], [6.446, 7.144, 20.128], [1.844, 10.259, 18.037], [9.986, 8.225, 23.939], [8.234, 8.54, 22.125], [4.736, 8.539, 22.12], [4.724, 7.417, 18.169], [7.959, 9.921, 18.295], [4.732, 1.824, 23.512], [8.922, 2.036, 18.368], [4.764, 5.88, 19.792], [0.394, 3.129, 16.066], [2.205, 2.695, 15.013], [4.781, 9.918, 18.325], [1.228, 1.825, 23.51], [2.624, 0.813, 14.754], [1.228, 3.292, 22.119], [1.23, 7.075, 23.505], [2.994, 9.844, 20.314], [1.31, 4.925, 18.156], [10.147, 3.552, 17.93], [6.488, 0.534, 23.883], [4.731, 3.286, 22.117], [2.98, 5.783, 23.871], [9.984, 9.662, 22.412], [8.227, 5.818, 21.928], [2.979, 4.405, 22.406], [8.228, 3.291, 22.121], [1.222, 5.816, 21.925], [6.382, 1.823, 19.48], [4.434, 4.706, 18.228], [8.042, 7.418, 18.158], [9.68, 8.636, 18.393], [2.99, 7.128, 20.074], [2.981, 8.222, 23.937], [0.973, 2.465, 19.041], [4.852, 0.705, 19.868], [9.983, 4.655, 20.239], [6.482, 5.783, 23.885], [9.86, 7.196, 19.928], [6.481, 8.224, 23.942], [3.055, 8.561, 18.697], [6.487, 9.658, 22.414], [8.239, 0.567, 21.93], [1.434, 0.716, 19.752], [8.228, 5.832, 19.696], [6.48, 4.409, 22.411], [6.211, 2.254, 14.605], [9.979, 2.976, 23.939], [2.981, 0.533, 23.879], [8.233, 7.072, 23.513], [2.98, 2.974, 23.937], [6.474, 9.848, 20.351], [10.074, 10.176, 19.971], [1.233, 8.542, 22.115], [9.978, 5.784, 23.881], [2.984, 9.658, 22.412], [0.968, 2.412, 13.252], [5.083, 0.143, 15.739], [8.7, 1.153, 14.553], [0.209, 4.425, 11.69], [1.222, 7.724, 18.296], [8.68, 4.882, 17.942], [3.969, 6.061, 15.594], [4.757, 1.901, 12.384], [0.168, 6.358, 15.559], [6.493, 3.365, 17.22], [2.832, 9.403, 13.219], [3.278, 1.88, 19.692], [1.294, 9.951, 15.95], [9.977, 9.006, 16.48]]}, "structure_after_r2SCAN": {"cell_angstrom": [10.5, 10.5, 29.0], "elements": "O O Si O O O O Si Si O O Si O O O Si O O Si Si Si O O Si O O O Si O O Si Si O O O O O Si Si O O O Si Si O O Si O O Si O O O O O O O O O Si O Si Si O O O O Si Si O O Si O Hf O Hf O Hf Hf O O Hf Hf O O O O Hf O O O O O O O Hf O Hf O Hf O Hf O O Hf O O Hf O O O Hf O Hf O O O O O Hf O O O Hf O O O O Hf Hf O Hf Hf Hf O O O Hf O O O O O Hf O Rb Rb Rb O O Rb O Rb Rb Y O Y O", "tags": "01110100010100111001001000001100110001001010111011101010000110101111011111221112112122221122211211111212211122222222111112111212122112122221122211111111111111", "positions_angstrom": [[2.293, 9.936, 7.034], [7.675, 0.705, 10.076], [5.533, 7.957, 11.762], [2.929, 5.378, 10.663], [10.026, 10.475, 7.239], [9.832, 8.019, 11.413], [7.614, 9.796, 5.93], [3.198, 8.731, 6.439], [0.568, 2.601, 8.507], [4.841, 0.463, 10.144], [9.346, 1.275, 5.142], [3.975, 1.536, 11.032], [1.461, 1.271, 8.514], [9.196, 4.045, 5.273], [6.296, 4.222, 12.771], [6.556, 6.425, 9.548], [7.132, 7.738, 12.186], [6.15, 9.936, 8.086], [1.002, 10.329, 7.933], [7.355, 4.419, 11.599], [3.392, 6.002, 7.316], [3.493, 7.612, 7.592], [8.498, 5.599, 11.921], [0.441, 7.893, 5.639], [5.853, 1.203, 6.124], [0.282, 7.858, 7.281], [1.754, 5.787, 7.382], [6.083, 5.442, 6.581], [8.034, 7.073, 9.794], [5.092, 9.371, 12.296], [0.398, 6.431, 8.091], [9.341, 2.633, 6.063], [6.556, 4.977, 10.296], [3.684, 2.863, 10.141], [2.081, 8.043, 5.367], [0.166, 2.857, 6.965], [4.703, 9.292, 5.958], [3.016, 4.19, 9.575], [6.062, 10.117, 6.469], [10.09, 9.16, 5.058], [1.983, 5.943, 13.131], [6.029, 2.026, 8.585], [2.831, 6.428, 11.921], [9.2, 10.286, 5.834], [0.826, 9.37, 9.368], [1.464, 3.785, 9.168], [1.01, 0.971, 12.306], [9.614, 5.577, 7.495], [10.073, 1.128, 11.422], [5.452, 2.944, 13.465], [9.674, 2.464, 9.314], [6.267, 6.156, 8.024], [4.058, 3.573, 14.032], [4.55, 5.86, 6.114], [2.521, 0.867, 11.464], [10.116, 6.56, 5.127], [7.469, 5.895, 5.808], [5.995, 3.833, 6.585], [8.076, 2.392, 7.042], [6.207, 0.585, 9.289], [4.331, 6.959, 12.366], [9.087, 5.544, 5.919], [8.861, 1.765, 10.538], [3.85, 4.76, 8.285], [0.919, 10.045, 13.021], [2.086, 7.872, 11.287], [5.512, 7.498, 10.177], [0.685, 8.137, 10.445], [6.465, 2.39, 7.067], [8.163, 3.027, 11.321], [0.499, 6.694, 9.643], [8.435, 7.168, 11.372], [7.126, 4.446, 20.016], [8.714, 0.587, 19.492], [5.378, 0.308, 21.714], [8.87, 1.57, 23.293], [3.082, 8.473, 15.006], [1.77, 5.907, 19.599], [3.423, 3.295, 18.348], [7.116, 2.721, 23.722], [3.56, 4.407, 20.114], [7.035, 8.284, 18.524], [10.616, 4.155, 22.19], [3.542, 2.407, 16.563], [5.377, 5.558, 21.708], [10.623, 0.279, 23.667], [1.867, 0.313, 21.709], [5.372, 6.817, 23.29], [7.054, 6.909, 19.897], [2.448, 10.018, 17.891], [10.626, 7.97, 23.72], [8.873, 8.286, 21.907], [5.375, 8.284, 21.901], [5.346, 7.17, 17.942], [8.576, 9.696, 18.094], [5.371, 1.57, 23.293], [9.516, 1.791, 18.185], [5.384, 5.62, 19.561], [0.816, 2.945, 15.977], [2.526, 2.543, 14.897], [5.403, 9.687, 18.077], [1.868, 1.57, 23.292], [2.928, 0.673, 14.474], [1.867, 3.037, 21.9], [1.869, 6.821, 23.287], [3.646, 9.601, 20.099], [1.921, 4.699, 17.951], [10.688, 3.371, 17.91], [7.127, 0.279, 23.664], [5.37, 3.032, 21.898], [3.62, 5.528, 23.652], [10.623, 9.407, 22.193], [8.866, 5.563, 21.71], [3.619, 4.151, 22.188], [8.868, 3.036, 21.902], [1.862, 5.561, 21.707], [6.999, 1.573, 19.291], [5.01, 4.457, 17.978], [8.682, 7.197, 17.969], [10.305, 8.415, 18.269], [3.63, 6.895, 19.857], [3.62, 7.968, 23.718], [1.578, 2.225, 18.894], [5.471, 0.45, 19.652], [10.606, 4.394, 19.98], [7.121, 5.528, 23.666], [10.492, 6.953, 19.756], [7.12, 7.969, 23.723], [3.683, 8.322, 18.487], [7.126, 9.403, 22.196], [8.878, 0.312, 21.711], [2.071, 0.494, 19.592], [8.813, 5.632, 19.5], [7.119, 4.154, 22.192], [6.447, 2.206, 14.44], [10.618, 2.722, 23.72], [3.62, 0.278, 23.66], [8.872, 6.818, 23.294], [3.619, 2.719, 23.718], [7.095, 9.595, 20.126], [10.694, 9.934, 19.789], [1.872, 8.287, 21.896], [10.617, 5.529, 23.662], [3.623, 9.403, 22.193], [1.093, 2.273, 13.229], [5.472, -0.051, 15.438], [9.147, 1.285, 14.856], [0.352, 4.33, 11.774], [1.837, 7.487, 18.109], [9.201, 4.661, 17.759], [4.406, 5.983, 15.432], [4.939, 1.952, 12.236], [0.513, 6.166, 15.543], [7.069, 3.132, 17.069], [3.048, 9.348, 13.088], [3.907, 1.634, 19.456], [1.78, 9.843, 15.888], [10.54, 8.808, 16.352]]}, "run_times": ["melt and quench of 2 cells with the learned potential PET-MAD, 64 runs (158 atoms): 3,027 to 5,849 s each on 4 vCPUs (AMD EPYC).", "r²SCAN relaxation, 123 runs (158 atoms): 144 to 1,060 s each on 16 vCPUs (AMD EPYC, Intel Xeon).", "HSE06 single point, 4 runs (158 atoms): 428 to 952 s each on 16 vCPUs (AMD EPYC, Intel Xeon)."]}